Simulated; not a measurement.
{"step": "Ru(Me-amd)2(CO)2* → Ru(CH3NC(CH3)NCH2)(Me-amd)(CO)2* + H*", "covered_by": "H*, 22 in the cell, or 13.6 a nm²", "abbreviations": {"Me-amd": "N,N'-dimethylacetamidinate, C4H9N2"}, "face": "RuAl(100)", "about": "Part of a network of reactions for the thermal atomic layer deposition of RuAl on itself. The slab was cut from the crystal at rev-vdW-DF2's lattice (a = 2.993 Å), and is 8.8 Å thick, with its lowest 57% of atoms held and Al outermost. In rev-vdW-DF2 it had the lowest surface energy of 8 endings of 5 low-index faces that aren't polar, each in its smallest cell, at chemical potentials midway between those of the film's equilibria with its two neighbouring solids. In rev-vdW-DF2's tests of this slab with Cl, CO and an adatom, a finer k-mesh than the energies' moved an energy of adsorption by up to 0.02 eV (0.9%), a wider cell (where the site was the same) by 0.02 eV (0.9%), and more held layers by 0.02 eV (1.2%), where the percentages are of those energies' mean size.", "method": "Plane-wave PAW DFT in our DFT code. rev-vdW-DF2 made the structures and vibrations, from starts that learned potentials proposed, and r²SCAN+rVV10, optB88-vdW and RPBE are single points on those structures. optB88-vdW is close kin to rev-vdW-DF2, so their agreement shows little. RPBE has no dispersion, so it binds large fragments too weakly, to the slab and to each other. A star marks what is adsorbed. Energies are electronic, with no zero-point energy unless they say so. PET-MAD ran with D3 dispersion. The slab is Al72Ru54, with its lowest 72 atoms held, in a cell of 1.61 nm² by 30 Å, with a dipole correction. Its k-mesh is 2×2 shifted for structures and 3×3 for energies, which are extrapolated from a Gaussian smearing of 0.2 eV. Each energy had a search for lower electronic states. rev-vdW-DF2's also tested for a magnet, and the other methods have spin only where it found one. In a bond or a structure the slab's atoms are marked (s) and the layer's (l), and z is from the slab's highest atom under the layer alone. Atoms count as bonded within 1.22 times the sum of their covalent radii plus 0.1 Å, and hollows of different stacking aren't told apart. Wavenumbers are with the slab held still, so by the reduced mass the stretch of a bond to one of its atoms is too low, by up to about half where that atom is much the lighter. The layer is held still too, so the stretch of a heavy atom's bond to one of its light atoms can be several times too low. The layer's copies are spectators, and whatever the equation names is added to them. Every structure has that same count, which stay whole on the slab but are arranged anew, and its energy is taken against the layer alone, as its own search arranged it, which needn't be the lowest way. What is added can squeeze the spectators into the rest of a small cell, which can cost more than on a wide face at this coverage. Only a metal atom that is added, bare or in a complex, may bond to spectators, and not if one of its ligands is their like. Any other bond to one counts as another species, and so as another step. Whether such a layer would form, or last at a process's temperature, isn't tested here. Each reactant and product is at its lowest found, in a cell of its own with the whole layer. But Ru(Me-amd)2(CO)2* was sought by landing the free molecule, so a lower form may lie behind a barrier. A path may pass through such a form, and the values still count from the given one.", "the_layer_alone_in_rev-vdW-DF2": {"copies_by_their_bonds": {"H to 1 Ru": 13, "H to 1 Al": 9}}, "search": "The learned potential PET-MAD began 18 scans and 40 guesses with the bonds half made, tried tops in 112 further arrangements of the spectators, and refined the lowest. Another search began from a low pose of Ru(Me-amd)2(CO)2* that DFT had relaxed. DFT tried only the lowest few paths, and a lower one may exist. Moves between sites, of the spectators too, are taken to be faster than the step.", "known_errors": ["Against 15 barriers of small molecules on Ru, Rh, Ir and NiAl, derived from measurements (three are those of functionals that match molecular beams, one of them RPBE), the mean absolute error was 0.41 eV (46% of the mean size) in rev-vdW-DF2, 0.50 (55%) in r²SCAN+rVV10, 0.35 (39%) in optB88-vdW and 0.16 (18%) in RPBE. On average rev-vdW-DF2 put the 7 from the gas 0.56 eV (77%) too low, the 5 splittings on the surface 0.29 eV (31%) too low and the 3 recombinations 0.28 eV (22%) too high. In rev-vdW-DF2, 29 differences between them of over 0.2 eV (0.87 on average) were 58% off, and 86% had the right sign. So rev-vdW-DF2 missed our pass mark (0.2 eV and 25%, with differences under 50% off and 85% right in sign). RPBE met it. Trends between faces are barely tested. No measured case had a halogen, a precursor or a large ligand, or was on Mo or a silicide.", "In all 26 whole reactions that were checked against tabulated enthalpies (of metal halides, carbonyls and RuO₄), all four methods put the way from the gaseous precursor to the film too far uphill, by a mean 1.6 to 1.9 eV a molecule (47% to 57% of the mean size). Their spread doesn't show this error, and how it's shared among the steps is unknown.", "That check is of clean faces. Among spectators only two values were checked, water's binding among O on Ru and CO's barrier to burning among O on Rh (with 0.44 of a layer, against the measured 0.5), and the mean absolute error was 0.18 eV (20% of the mean size) in rev-vdW-DF2, 0.33 (37%) in r²SCAN+rVV10, 0.18 (21%) in optB88-vdW and 0.27 (30%) in RPBE. These are too few for a pass.", "A lower arrangement may exist. A fragment that is no step's reactant has seldom had such a start.", "Of 161 random states and tops on covered faces, a search twice as long from another seed found one lower by over 0.1 eV for 29 (18%), by 1.12 eV at most, and only a higher one for 25. It found one for 1 of the 2 that had none.", "In 14 random cases with no spin in the narrower cells, VASP's r²SCAN+rVV10 gave the saddles' heights over their two ends within 0.008 eV of this program's on average (1.0% of their mean size), and 0.04 eV at worst."], "outcome": "The top is a saddle that was converged on DFT's forces, with a negative curvature along its mode. DFT relaxations from its two sides gave the structures before and after it. Those could stop at 0.05 eV/Å, so either may be a shelf and no true minimum.", "top_above_the_reactants_eV": {"covered": {"rev-vdW-DF2": 0.97, "r²SCAN+rVV10": 0.99, "optB88-vdW": 1.05, "RPBE": 1.42, "range": "0.45 eV, 41% of their mean size (0.08 eV without RPBE)"}, "clean": {"rev-vdW-DF2": 1.59, "r²SCAN+rVV10": 1.66, "optB88-vdW": 1.7, "RPBE": 1.6}}, "top_above_the_free_molecule_eV": {"covered": {"rev-vdW-DF2": -2.56, "r²SCAN+rVV10": -2.75, "optB88-vdW": -2.75, "RPBE": 0.51, "range": "3.26 eV, 152% of their mean size (0.19 eV without RPBE)", "signs": "differ, but only by RPBE's"}, "clean": {"rev-vdW-DF2": -0.6, "r²SCAN+rVV10": -0.57, "optB88-vdW": -0.73, "RPBE": 1.53}}, "rise_of_the_top_from_the_clean_face_eV": {"rev-vdW-DF2": -1.96, "r²SCAN+rVV10": -2.18, "optB88-vdW": -2.02, "RPBE": -1.02, "range": "1.16 eV, 65% of their mean size (0.22 eV without RPBE)", "signs": "agree"}, "entrance": "PET-MAD pressed the molecule through the layer onto the slab and lifted it off in several ways, and DFT relaxed only the highest point of the lowest one or two, with the height of its centre held and springs that keep its bonds from stretching far, which can raise it. A point whose layer then moved by over 0.8 Å is passed over, so the easiest way in may be lower. It lay 3.5 Å from the slab, and at -0.60 eV against the free molecule in rev-vdW-DF2. So no clear barrier over the gas was seen, but the potential may hide one further in.", "rates": {"about": "By transition-state theory, at kT/h over the highest in free energy of the top and the two sides, with no tunnelling, diffusion or count of equivalent paths. Where two fragments meet, a constant is per site, and is to be multiplied by both coverages. The adsorbate's atoms vibrate harmonically on a rigid slab, with imaginary modes and those under 50 cm⁻¹ raised to that, which understates the entropy of what is loosely bound. They leave out the layer's own vibrations and the entropy of its arrangements. The products apart have no energy here, so no rise to them is counted.", "°C": [200, 300, 400], "forward": {"rev-vdW-DF2_zero_point_change_to_the_top_eV": -0.17, "rev-vdW-DF2_prefactor_over_the_top_at_300_°C_per_s": "1.8e+11", "log10_rate_constant_per_s": {"rev-vdW-DF2": [2.6, 4.2, 5.2], "r²SCAN+rVV10": [2.5, 4.0, 5.1], "optB88-vdW": [1.9, 3.5, 4.7], "RPBE": [-2.1, 0.2, 1.9], "range": [4.7, 4.0, 3.3], "range_without_RPBE": [0.7, 0.7, 0.5]}}, "from_the_gas": {"about": "Of an ideal gas that is trapped at every collision, and then either leaves or takes this step, on 15 sites a nm². It assumes a free way to where the path begins, which may be a ready hole in the layer, so the real chance may be orders of magnitude lower.", "collisions_per_site_and_s_at_10_Pa": [4500.0, 4100.0, 3700.0], "log10_chance_per_collision_if_the_way_in_is_free": {"rev-vdW-DF2": [0.0, 0.0, 0.0], "r²SCAN+rVV10": [0.0, 0.0, 0.0], "optB88-vdW": [0.0, 0.0, 0.0], "RPBE": [-15.9, -15.1, -14.6], "range": [15.9, 15.1, 14.6], "range_without_RPBE": [0.0, 0.0, 0.0]}}}, "in_rev-vdW-DF2": {"apart": {"Ru(Me-amd)2(CO)2*": "Ru to 1 Al; N to 1 Al; C to 1 Al (×2); O to 1 Al (×2)", "H*": "H to 1 Al"}, "along_the_path": {"before": {"eV_against_the_top_on_the_structures_mesh": -0.87, "parting_C17–H18_Å": 1.11, "bonded": "Ru to 1 Al; N to 1 Al (×2); C to 1 Al; O to 1 Al (×2); C to 3 Al"}, "top": {"eV_against_the_top_on_the_structures_mesh": 0.0, "parting_C17–H18_Å": 1.81, "bonded": "Ru to 1 Al; H to 1 Al; N to 1 Al (×2); C to 1 Al (×2); O to 1 Al (×2); C to 3 Al"}, "after": {"eV_against_the_top_on_the_structures_mesh": -0.06, "parting_C17–H18_Å": 2.49, "bonded": "Ru to 1 Al; H to 1 Al; N to 1 Al (×2); C to 1 Al (×2); O to 1 Al (×2); C to 3 Al"}}, "at_the_top": {"bonds_to_the_slab_Å": {"Ru1–Al(s)": [2.61], "H18–Al(s)": [1.7], "N21–Al(s)": [1.99], "C22–Al(s)": [2.07], "N27–Al(s)": [2.05], "C32–Al(s)": [2.49], "O33–Al(s)": [1.99], "C34–Al(s)": [2.02, 2.41, 2.5], "O35–Al(s)": [1.9]}, "own_bonds_Å": {"Ru1–N6": 2.11, "C2–N6": 1.44, "N6–C7": 1.32, "C7–C8": 1.5, "Ru1–N12": 2.17, "C7–N12": 1.34, "N12–C13": 1.45, "C17–N21": 1.32, "N21–C22": 1.51, "C22–C23": 1.52, "Ru1–N27": 2.3, "C22–N27": 1.55, "N27–C28": 1.5, "Ru1–C32": 1.76, "C32–O33": 1.23, "Ru1–C34": 2.14, "C34–O35": 1.32}, "bader_charge_e": -3.74, "bader_charges_e": {"Ru1": 0.84, "C2": 0.37, "N6": -1.13, "C7": 1.04, "C8": 0.01, "N12": -1.14, "C13": 0.37, "C17": 0.55, "N21": -1.34, "C22": -0.04, "C23": -0.0, "N27": -1.18, "C28": 0.26, "C32": 0.57, "O33": -1.29, "C34": -0.19, "O35": -1.29}, "work_function_eV": {"the_layer_alone": 5.13, "with_it": 3.97}, "wavenumbers_cm-1": "411i 39 47 76 84 94 106 122 139 144 150 150 162 174 174 193 203 208 237 241 253 260 266 268 306 315 319 327 342 351 371 377 379 445 454 460 470 531 539 545 558 578 580 600 656 658 714 748 788 867 932 966 1001 1007 1024 1053 1059 1071 1076 1085 1094 1103 1108 1129 1134 1191 1195 1308 1348 1359 1376 1393 1404 1417 1422 1428 1430 1434 1438 1439 1444 1452 1457 1467 1480 1515 1567 1641 2887 2910 2913 2940 2954 2959 2963 2974 2984 2995 3000 3007 3008 3022 3023 3066 3123", "to_the_nearest_spectators_Å": ["H25–H(l) 2.18", "H31–H(l) 2.33", "H30–H(l) 2.38"], "structure_Å": "Ru1 0.00 0.00 2.33; C2 2.64 -1.67 3.39; H3 3.21 -1.70 4.34; H4 3.25 -1.09 2.67; H5 2.55 -2.70 3.00; N6 1.37 -1.01 3.57; C7 0.54 -1.15 4.59; C8 0.82 -1.96 5.82; H9 1.79 -2.47 5.75; H10 0.04 -2.73 5.95; H11 0.82 -1.33 6.72; N12 -0.60 -0.48 4.37; C13 -1.64 -0.44 5.37; H14 -1.23 -0.50 6.39; H15 -2.37 -1.27 5.26; H16 -2.20 0.50 5.31; C17 -2.72 -2.12 2.40; H18 -3.83 -3.24 1.51; H19 -3.46 -1.99 3.19; H20 -2.06 -2.99 2.45; N21 -2.33 -1.10 1.65; C22 -2.99 0.25 1.68; C23 -3.99 0.41 2.81; H24 -3.56 0.26 3.82; H25 -4.81 -0.30 2.68; H26 -4.44 1.41 2.77; N27 -1.81 1.25 1.69; C28 -1.89 2.29 2.76; H29 -1.84 1.87 3.77; H30 -2.80 2.90 2.67; H31 -1.03 2.97 2.64; C32 1.21 1.21 1.89; O33 2.04 2.09 1.73; C34 0.76 -1.58 1.10; O35 0.20 -2.72 1.47; Al(s) 0.23 0.36 -0.24; Al(s) -3.99 -3.65 -0.13; Al(s) -1.90 -1.56 -0.24; Al(s) -3.89 0.35 -0.18; Al(s) -1.86 2.26 -0.10; Al(s) 2.32 2.46 -0.21; Al(s) 0.23 -3.66 -0.18; Al(s) 2.28 -1.56 -0.22; H(l) -6.11 -1.64 1.54; H(l) 0.25 4.61 1.59; H(l) -4.01 4.65 1.58"}}, "notes": ["The two faces' tops are bound in unlike ways, so their difference includes a change of path."], "run_times": ["a search for a fragment's layers with the learned potential PET-MAD (164 atoms): 2,407 s on 16 vCPUs (Intel Xeon).", "anneals by molecular dynamics, and relaxations with a learned potential, and not DFT (148 atoms): 83 s on one shared H100.", "relaxations with a learned potential, and not DFT (148 atoms): 1 s on one shared H100.", "rev-vdW-DF2 relaxation of a slab in our DFT code, 4 runs (148 atoms): 71 to 135 s each on 16 vCPUs (AMD EPYC, Intel Xeon).", "rev-vdW-DF2 single point on a slab in our DFT code, with a search for lower electronic states, 4 runs (148 to 183 atoms): 125 to 470 s each on 16 vCPUs (AMD EPYC, Intel Xeon).", "a search for a fragment's poses with the learned potential PET-MAD (161 atoms): 1,604 s on 16 vCPUs (AMD EPYC).", "a search for a step's saddles with the learned potential PET-MAD, 3 runs (161 to 183 atoms): 2,359 to 5,742 s each on 16 vCPUs (Intel Xeon).", "a search for a fragment's poses among spectators with the learned potential PET-MAD (183 atoms): 2,021 s on 16 vCPUs (AMD EPYC).", "rev-vdW-DF2 search for a saddle and its ends in our DFT code, with the learned potential PET-MAD choosing the steps, 2 runs (183 atoms): 2,915 to 3,689 s each on 16 vCPUs (Intel Xeon).", "r²SCAN+rVV10 single point on a slab in our DFT code, with a search for lower electronic states, 2 runs (148 to 183 atoms): 292 to 527 s each on 16 vCPUs (AMD EPYC, Intel Xeon).", "optB88-vdW single point on a slab in our DFT code, with a search for lower electronic states, 2 runs (148 to 183 atoms): 82 to 101 s each on 16 vCPUs (AMD EPYC).", "RPBE single point on a slab in our DFT code, with a search for lower electronic states, 2 runs (148 to 183 atoms): 68 to 151 s each on 16 vCPUs (AMD EPYC, Intel Xeon).", "rev-vdW-DF2 force constants of an adsorbate by finite differences in our DFT code, 6 runs (183 atoms): 1,518 to 1,891 s each on 16 vCPUs (Intel Xeon)."]}